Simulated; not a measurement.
{"formula": "Na3VB6O13", "space_group": "P2_12_12_1", "property": "relaxed structure and ground state", "method": {"name": "PBEsol", "program": "dft", "in_general": "The crystal is relaxed with density functional theory in a plane-wave PAW code, using PBEsol, a GGA functional, with spin. DFT starts from a learned potential's guess (PET-MAD or PET-OMat) where that lies near the starting structure, and from the starting structure too where the guess goes far. A few collinear magnetic orders are tried wherever a moment survives, and the relaxation keeps the starting symmetry unless such an order lowers it. All this is at 0 K, for perfectly ordered crystals, without zero-point energy, spin–orbit coupling, a Hubbard U or long-range dispersion forces."}, "structure": {"cell": {"a": 7.678, "b": 10.229, "c": 12.573}, "sites": [["Na", "4a", 0.1299, 0.0042, 0.0202], ["Na", "4a", 0.234, 0.292, 0.2624], ["Na", "4a", 0.2418, 0.7276, 0.2611], ["V", "4a", 0.0502, 0.9874, 0.7453], ["B", "4a", 0.0289, 0.6297, 0.0767], ["B", "4a", 0.0297, 0.3711, 0.076], ["B", "4a", 0.0968, 0.0016, 0.2758], ["B", "4a", 0.1999, 0.2751, 0.506], ["B", "4a", 0.2038, 0.7253, 0.5037], ["B", "4a", 0.2217, 0.5019, 0.9424], ["O", "4a", 0.0229, 0.8405, 0.7962], ["O", "4a", 0.0345, 0.1177, 0.3133], ["O", "4a", 0.0421, 0.0926, 0.8444], ["O", "4a", 0.0375, 0.8849, 0.315], ["O", "4a", 0.1105, 0.8386, 0.4963], ["O", "4a", 0.1068, 0.5004, 0.0404], ["O", "4a", 0.1166, 0.1586, 0.4926], ["O", "4a", 0.1186, 0.5204, 0.8454], ["O", "4a", 0.1582, 0.3867, 0.4495], ["O", "4a", 0.1632, 0.7276, 0.076], ["O", "4a", 0.1668, 0.2747, 0.079], ["O", "4a", 0.1801, 0.6205, 0.4359], ["O", "4a", 0.2243, 0.0012, 0.1981]], "relaxed_in": "PBEsol", "starting_structure": "a measured one from the Crystallography Open Database", "before_relaxation": {"space_group": "P2_12_12_1", "cell": {"a": 7.736, "b": 10.188, "c": 12.57}, "sites": [["Na", "4a", 0.1306, 0.0018, 0.0246], ["Na", "4a", 0.2315, 0.2884, 0.2622], ["Na", "4a", 0.236, 0.721, 0.2615], ["V", "4a", 0.0479, 0.9927, 0.7483], ["B", "4a", 0.0315, 0.6298, 0.0751], ["B", "4a", 0.0324, 0.3701, 0.0746], ["B", "4a", 0.096, 0.0005, 0.2776], ["B", "4a", 0.1987, 0.2742, 0.5053], ["B", "4a", 0.1994, 0.726, 0.5051], ["B", "4a", 0.225, 0.5015, 0.9411], ["O", "4a", 0.0269, 0.8519, 0.8116], ["O", "4a", 0.0315, 0.117, 0.3147], ["O", "4a", 0.0365, 0.1083, 0.8386], ["O", "4a", 0.0358, 0.884, 0.3163], ["O", "4a", 0.108, 0.8393, 0.4981], ["O", "4a", 0.11, 0.4998, 0.0392], ["O", "4a", 0.1118, 0.1585, 0.4954], ["O", "4a", 0.124, 0.5103, 0.8428], ["O", "4a", 0.1614, 0.3841, 0.4459], ["O", "4a", 0.1652, 0.7283, 0.0754], ["O", "4a", 0.1669, 0.2728, 0.077], ["O", "4a", 0.1709, 0.6195, 0.4392], ["O", "4a", 0.2247, 0.0007, 0.2017]]}}, "values": {"volume_Å3_per_atom": 10.73, "density_g_per_cm3": 2.64, "formation_energy_eV_per_atom": -2.427, "band_gap_eV": 3.51, "least_direct_gap_eV": 3.51, "magnetic_order": "none"}, "measured": ["The calculation began from the structure of COD 4502270 (Fan et al., Crystal Growth & Design, 2009, doi:10.1021/cg900877h)."], "notes_on_the_results": {"notes": ["Relaxed Na₃VB₆O₁₃: space group P2_12_12_1, 92 atoms in the primitive cell, 10.73 Å³ per atom, 2.64 g/cm³", "Neighbours: Na1 has 8 O at 2.35 to 2.93 Å [1 more O at 3.38 Å]. Na2 has 7 O (6 at 2.35 to 2.61 and 1 at 2.97 Å) [1 more O at 3.08 Å]. Na3 has 8 O at 2.35 to 2.95 Å [1 more O at 3.32 Å]. V has 4 O (2 at 1.65, 1 at 1.76 and 1 at 1.83 Å) [VO₄ tetrahedron, uneven bonds, angles 104 to 118°]. B1, B2 and B6 have 4 O at 1.44 to 1.52 Å. B3, B4 and B5 have 3 O at 1.36 to 1.38 Å. O1 has 1 V at 1.65 Å and 2 Na at 2.35 and 2.38 Å. O2, O4, O9 and O12 have 2 B at 1.37 to 1.47 Å (121 to 124° apart) and 2 Na at 2.35 to 2.72 Å. O3 has 1 V at 1.65 Å and 3 Na (1 at 2.48, 1 at 2.69 and 1 at 2.97 Å). O5 and O7 have 2 B at 1.36 to 1.45 Å (128 to 129° apart) and 1 Na at 2.58 to 2.59 Å. O6 has 3 B at 1.52 Å. O8 and O13 have 1 B at 1.38 to 1.47 Å, 1 V at 1.76 to 1.83 Å (B–O–V 116 to 156°) and 2 Na (1 at 2.35 to 2.46 and 1 at 2.91 to 2.95 Å). O10 and O11 have 2 B at 1.37 to 1.44 Å (121 to 123° apart) and 2 Na (1 at 2.37 to 2.41 and 1 at 2.88 to 2.93 Å). The shortest Na–B distance is 2.93 Å, Na–V 3.23 Å and Na–Na 3.72 Å.", "DFT ends in this structure both from the starting structure and from a learned potential's guess.", "Formation energy: −2.427 eV per atom, from bcc Na (space group Im-3m), bcc V (space group Im-3m), α-rhombohedral B (space group R-3m) and O₂ molecules.", "Magnetism: no moments survive from a start with parallel spins.", "Band gap (PBEsol): 3.51 eV, direct, at Γ."]}, "run_times": {"this_calculation": ["The learned potential PET-OMat, first guess at the structure, which DFT may not use (92 atoms): 46 s on 4 vCPUs (AMD EPYC).", "PBEsol single point, 3 runs (92 atoms): from 29 s to 1.8 min (both of those: 12 k-points, spin-polarised) on 16 vCPUs (Intel Xeon), summing to 3.1 min.", "PBEsol relaxation, 2 runs (92 atoms): 38 s (12 k-points, 7 steps) and 1.9 min (8 k-points, 8 steps) on 16 vCPUs (Intel Xeon).", "PBEsol single point with band energies, 2 runs (92 atoms, 12 k-points): 23 s (bands at 4 k-points) and 70 s (bands at 45 k-points) on 16 vCPUs (Intel Xeon).", "Together these used 1.9 vCPU-hours."]}}